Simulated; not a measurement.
{"formula": "SrAg2BiSb", "space_group": "P4/nmm", "property": "electric field gradients and quadrupole couplings", "method": {"name": "r²SCAN+rVV10", "program": "dft", "known_error": "In our tests on 74 crystals, 83 quadrupole couplings of various elements lay typically 10% from the measured ones, and within 25% four times in five, though small ones can be far off."}, "notes": ["The gradients are for atoms at rest. Vzz is the tensor's principal value of largest size. A coupling is the size of eQVzz/h, for the isotope's tabulated quadrupole moment Q (Stone, IAEA, INDC(NDS)-0833, 2021, and for Bi arXiv:2503.19488). A site's number counts its element's sites in the structure's order. The gradients are calculated with harder PAW data than usual, which can change the gradients at elements other than Bi by about a tenth.", "Spin–orbit coupling is left out, which can move the gradients at and beside Bi and Sb. In our tests it moved some heavy elements' by next to nothing, and Bi's in Bi₂Se₃ by over half."], "caution": "Some of these results are doubtful; see the notes after them.", "structure": {"origin_choice": 2, "cell": {"a": 4.7, "c": 12.112}, "sites": [["Sr", "2c", 0.25, 0.25, 0.228], ["Ag", "2a", 0.75, 0.25, 0], ["Ag", "2c", 0.25, 0.25, 0.648], ["Bi", "2b", 0.75, 0.25, 0.5], ["Sb", "2c", 0.25, 0.25, 0.8675]], "relaxed_in": "r²SCAN+rVV10", "starting_structure": "a calculated one from the Open Quantum Materials Database"}, "values": {"sites": {"Sr": {"Vzz_1e21_V_per_m2": 2.35, "asymmetry": 0.0, "isotope": "87Sr", "quadrupole_coupling_size_MHz": 17.3, "highest_NQR_line_MHz": 2.88}, "Ag1": {"Vzz_1e21_V_per_m2": -1.99, "asymmetry": 0.0}, "Ag2": {"Vzz_1e21_V_per_m2": -8.16, "asymmetry": 0.0}, "Bi": {"Vzz_1e21_V_per_m2": -47.7, "asymmetry": 0.0, "Vzz_axis": "along c", "isotope": "209Bi", "quadrupole_coupling_size_MHz": 487, "highest_NQR_line_MHz": 81.1}, "Sb": {"Vzz_1e21_V_per_m2": 5.43, "asymmetry": 0.0, "isotope": "121Sb", "quadrupole_coupling_size_MHz": 71.3, "highest_NQR_line_MHz": 21.4}}}, "ground_state": {"method": "r²SCAN+rVV10", "program": "dft", "energy_above_hull_meV_per_atom": 55, "magnetic_order": "none"}, "notes_on_the_results": {"notes": ["By Löwdin's projections, Bi's p orbital along the axis of Vzz holds 1.38 electrons, and the two across it 1.06 each on average. These counts move charge from anions to cations, so they compare only between sites with like neighbours, and to about 0.03 electron. In our tests such counts followed large changes of a gradient, but not always those of about 10%.", "At Sr, Ag1, Ag2 and Sb, a coarser mesh of k-points may change the gradient by up to a quarter, or by 0.04 × 10²¹ V/m² where it is small."]}, "run_times": {"this_property": ["r²SCAN+rVV10 single point with electric field gradients, 2 runs (10 atoms, 800 eV cutoff): 34 s (726 k-points) and 52 s (1,568 k-points) on 16 vCPUs (AMD EPYC).", "r²SCAN+rVV10 single point (10 atoms, 324 k-points): 35 s on 4 vCPUs (AMD EPYC).", "Together these used 25 vCPU-minutes."]}}